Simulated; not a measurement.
{"material": "amorphous Ga₀.₇La₀.₃O₁.₅ on monolayer WS₂", "family": "amorphous insulators on monolayer channels", "design": {"channel": "WS2", "host": "Ga", "guest": "La", "share": 0.3, "nitrogen": 0}, "what": "one cell of amorphous Ga₀.₇La₀.₃O₁.₅", "formula": "Ga31La13O66", "method": "Quenched from the melt with the learned potential PET-MAD, which also gave the vibrations, and relaxed with its cell in r²SCAN (our DFT code). The gap with vibrations is from one snapshot, so its difference from the gap at rest is noisy. A gap is at Γ. It passes over one filled level for every 20 anions, and up to as many empty ones that are spread over fewer than ten atoms. The optical permittivity is from r²SCAN in VASP.", "check_against_measurements": {"summary": "This method failed its check, against 20 barriers for holes by photoemission on MoS₂ and WS₂ of one or more layers. A change of insulator was 1.31 eV off (root mean square), where 0.5 was allowed and predicting no change gives 1.28. The values were 1.0 eV off, and the worst, one each of TiO₂ and ZnO, 2.5 eV. Three changes of channel on silica were 0.95 eV off, against 0.57. Six conduction edges by internal photoemission were from 0.4 eV too low to 1.4 eV too high. These figures are from before hydrogen was tethered to the anions in the melt. The channel's gap, which the barrier for electrons subtracts, is unchecked, as are the density, the permittivity and the bonds.", "properties": {}}, "caveats": ["By our own rule, a cell is partly crystallised if its cations' strongest Bragg peak is over half a perfect crystal's. Glassy ones have 0.15 to 0.4 of it, and some lie between.", "The hybrid's gaps of these glasses can miss those of real films by about 2 eV either way. Silica's is 9.9 eV against a measured 8.9 (Afanas'ev and Stesmans, 2000)."], "quench_ps": 15.0, "partly_crystallised": false, "density_g_cm3": 5.316, "optical_permittivity_zz": 3.584, "gap_ev": {"r2scan": 3.18, "hse06": 4.261, "dielectric_dependent_pbe0": 5.274, "dielectric_dependent_pbe0_with_vibrations": 4.893}, "cations": {"Ga": {"anions_around": 4.355, "median_bond_angstrom": 1.865}, "La": {"anions_around": 7.077, "median_bond_angstrom": 2.517}}, "largest_force_left_ev_angstrom": 0.038, "structure_from_learned_potential": {"lattice_angstrom": [[11.594, 0.0, 0.0], [0.0, 11.594, 0.0], [0.0, 0.0, 11.594]], "sites_fractional": [["O", 0.4984, 0.8366, 0.675], ["Ga", 0.2622, 0.1768, 0.8747], ["O", 0.9925, 0.4402, 0.9548], ["O", 0.593, 0.3712, 0.4945], ["Ga", 0.5895, 0.7867, 0.5526], ["O", 0.6203, 0.0434, 0.0935], ["Ga", 0.0971, 0.8347, 0.9132], ["O", 0.1292, 0.5701, 0.1585], ["O", 0.2281, 0.4956, 0.8818], ["Ga", 0.3652, 0.9428, 0.9512], ["O", 0.1631, 0.0113, 0.6059], ["La", 0.6223, 0.275, 0.327], ["O", 0.7184, 0.4151, 0.7702], ["La", 0.3777, 0.2644, 0.6205], ["O", 0.1238, 0.1614, 0.9681], ["O", 0.6667, 0.2655, 0.9435], ["O", 0.992, 0.9085, 0.9949], ["Ga", 0.3678, 0.4523, 0.9363], ["Ga", 0.3696, 0.7492, 0.3829], ["O", 0.7751, 0.8533, 0.0597], ["O", 0.4127, 0.0564, 0.5712], ["Ga", 0.0485, 0.5669, 0.024], ["Ga", 0.6208, 0.9005, 0.0105], ["O", 0.9149, 0.5174, 0.4624], ["Ga", 0.7184, 0.1638, 0.0511], ["O", 0.9932, 0.164, 0.1901], ["O", 0.9762, 0.1246, 0.5975], ["O", 0.6481, 0.6586, 0.6255], ["Ga", 0.2914, 0.5884, 0.6044], ["Ga", 0.0163, 0.5857, 0.5665], ["O", 0.104, 0.6755, 0.9242], ["O", 0.9203, 0.8768, 0.596], ["La", 0.301, 0.8788, 0.6698], ["O", 0.563, 0.808, 0.1381], ["O", 0.5047, 0.0521, 0.3181], ["La", 0.519, 0.6153, 0.1405], ["O", 0.8556, 0.0895, 0.0121], ["La", 0.0805, 0.4024, 0.7736], ["O", 0.9412, 0.0295, 0.8066], ["Ga", 0.4797, 0.0785, 0.1625], ["O", 0.6962, 0.969, 0.8755], ["Ga", 0.8479, 0.9393, 0.914], ["Ga", 0.1077, 0.1136, 0.4928], ["O", 0.7714, 0.051, 0.2874], ["O", 0.3289, 0.0415, 0.8285], ["O", 0.0749, 0.8381, 0.7524], ["O", 0.0696, 0.8131, 0.2843], ["Ga", 0.171, 0.9368, 0.3072], ["Ga", 0.9728, 0.1431, 0.9161], ["O", 0.3521, 0.6625, 0.252], ["O", 0.5342, 0.4667, 0.291], ["O", 0.0309, 0.9949, 0.4033], ["O", 0.8472, 0.8161, 0.3463], ["Ga", 0.8741, 0.2236, 0.6828], ["La", 0.8177, 0.0522, 0.4787], ["O", 0.3284, 0.6696, 0.7412], ["O", 0.4026, 0.6265, 0.9669], ["O", 0.3642, 0.4563, 0.1068], ["O", 0.8386, 0.2614, 0.394], ["O", 0.9198, 0.2656, 0.8314], ["O", 0.1491, 0.518, 0.6171], ["O", 0.314, 0.9003, 0.3674], ["La", 0.5911, 0.0268, 0.7116], ["Ga", 0.8983, 0.2764, 0.2392], ["O", 0.4987, 0.2371, 0.1657], ["O", 0.5183, 0.2155, 0.7402], ["Ga", 0.3663, 0.2967, 0.1149], ["Ga", 0.0222, 0.9824, 0.677], ["Ga", 0.8051, 0.7106, 0.9935], ["O", 0.3945, 0.2718, 0.4133], ["O", 0.664, 0.9263, 0.5228], ["O", 0.4976, 0.8651, 0.9133], ["O", 0.9236, 0.61, 0.692], ["O", 0.2349, 0.1079, 0.3838], ["O", 0.1462, 0.9949, 0.1651], ["Ga", 0.5917, 0.3274, 0.8174], ["Ga", 0.264, 0.6581, 0.8888], ["Ga", 0.9801, 0.8371, 0.4359], ["La", 0.9766, 0.6212, 0.288], ["O", 0.4965, 0.4522, 0.8453], ["O", 0.2568, 0.8314, 0.9118], ["O", 0.3473, 0.2843, 0.9579], ["La", 0.7965, 0.4244, 0.9574], ["O", 0.1084, 0.2743, 0.454], ["O", 0.2347, 0.256, 0.1931], ["O", 0.3929, 0.4747, 0.5659], ["O", 0.5278, 0.7571, 0.4067], ["O", 0.7426, 0.1497, 0.6426], ["Ga", 0.2672, 0.5315, 0.2181], ["Ga", 0.1387, 0.1459, 0.1312], ["Ga", 0.9305, 0.7631, 0.7178], ["La", 0.6532, 0.8883, 0.2975], ["O", 0.8463, 0.7819, 0.8511], ["O", 0.7668, 0.2889, 0.1476], ["O", 0.9056, 0.6255, 0.0815], ["O", 0.3024, 0.7213, 0.5211], ["O", 0.6806, 0.6136, 0.9743], ["O", 0.3601, 0.0388, 0.0744], ["Ga", 0.9623, 0.3583, 0.4467], ["Ga", 0.2408, 0.2831, 0.3551], ["O", 0.924, 0.3577, 0.6113], ["O", 0.2753, 0.4452, 0.3481], ["Ga", 0.381, 0.0446, 0.4185], ["La", 0.9334, 0.9592, 0.1862], ["Ga", 0.443, 0.4354, 0.4183], ["La", 0.5382, 0.6716, 0.8076], ["O", 0.0537, 0.7051, 0.4758], ["La", 0.7359, 0.4823, 0.5851], ["O", 0.9775, 0.4062, 0.2818], ["O", 0.2167, 0.2568, 0.7465]]}, "structure_after_r2scan": {"lattice_angstrom": [[11.651, -0.03, 0.071], [-0.03, 11.55, -0.035], [0.071, -0.035, 11.66]], "sites_fractional": [["O", 0.499, 0.8379, 0.6794], ["Ga", 0.2632, 0.1777, 0.8742], ["O", 0.9896, 0.4453, 0.9509], ["O", 0.599, 0.3758, 0.487], ["Ga", 0.5885, 0.7875, 0.5558], ["O", 0.6189, 0.0446, 0.092], ["Ga", 0.098, 0.8381, 0.913], ["O", 0.1289, 0.5663, 0.1583], ["O", 0.2257, 0.4962, 0.883], ["Ga", 0.3668, 0.9436, 0.9508], ["O", 0.1652, 0.0119, 0.6056], ["La", 0.6222, 0.2707, 0.3257], ["O", 0.716, 0.4181, 0.7724], ["La", 0.378, 0.2604, 0.6183], ["O", 0.1253, 0.1591, 0.9677], ["O", 0.6641, 0.2672, 0.9439], ["O", 0.9933, 0.9142, 0.9939], ["Ga", 0.3641, 0.4535, 0.938], ["Ga", 0.3681, 0.7486, 0.3846], ["O", 0.7768, 0.8557, 0.0598], ["O", 0.414, 0.0539, 0.5686], ["Ga", 0.0485, 0.5683, 0.0249], ["Ga", 0.6218, 0.9, 0.0118], ["O", 0.9157, 0.5158, 0.4634], ["Ga", 0.717, 0.1652, 0.049], ["O", 0.9922, 0.1628, 0.1858], ["O", 0.9782, 0.1222, 0.5967], ["O", 0.6461, 0.6583, 0.6263], ["Ga", 0.2932, 0.5881, 0.6057], ["Ga", 0.0188, 0.5853, 0.564], ["O", 0.1049, 0.6793, 0.9288], ["O", 0.9235, 0.8738, 0.5963], ["La", 0.3015, 0.8807, 0.6718], ["O", 0.5664, 0.8079, 0.14], ["O", 0.5017, 0.05, 0.316], ["La", 0.5169, 0.6153, 0.1382], ["O", 0.8532, 0.091, 0.0087], ["La", 0.0807, 0.4035, 0.7727], ["O", 0.9426, 0.0288, 0.8055], ["Ga", 0.4784, 0.0784, 0.1616], ["O", 0.6965, 0.9643, 0.8745], ["Ga", 0.8482, 0.9399, 0.9137], ["Ga", 0.1091, 0.1127, 0.4916], ["O", 0.7668, 0.054, 0.2895], ["O", 0.3347, 0.0434, 0.8285], ["O", 0.0764, 0.8381, 0.7528], ["O", 0.0628, 0.8091, 0.2782], ["Ga", 0.1678, 0.9282, 0.3033], ["Ga", 0.9747, 0.1421, 0.9158], ["O", 0.3501, 0.6639, 0.2532], ["O", 0.5332, 0.4727, 0.2883], ["O", 0.035, 0.9911, 0.4025], ["O", 0.8434, 0.8231, 0.3508], ["Ga", 0.8774, 0.2207, 0.6835], ["La", 0.8197, 0.0483, 0.4797], ["O", 0.3287, 0.6691, 0.7421], ["O", 0.3989, 0.6279, 0.9675], ["O", 0.3618, 0.4559, 0.107], ["O", 0.8388, 0.2577, 0.3937], ["O", 0.9242, 0.2641, 0.8298], ["O", 0.1499, 0.519, 0.6165], ["O", 0.3087, 0.8984, 0.3667], ["La", 0.5925, 0.0282, 0.7134], ["Ga", 0.8963, 0.2732, 0.2388], ["O", 0.4969, 0.2374, 0.1661], ["O", 0.5198, 0.2191, 0.7368], ["Ga", 0.3654, 0.2959, 0.1147], ["Ga", 0.0242, 0.9814, 0.6758], ["Ga", 0.8061, 0.7113, 0.9958], ["O", 0.3981, 0.2756, 0.4124], ["O", 0.6638, 0.9275, 0.5262], ["O", 0.498, 0.8627, 0.9183], ["O", 0.9273, 0.6093, 0.6907], ["O", 0.2392, 0.1132, 0.3882], ["O", 0.1452, 0.9937, 0.1662], ["Ga", 0.5893, 0.3298, 0.8199], ["Ga", 0.2629, 0.6599, 0.8892], ["Ga", 0.9783, 0.8348, 0.4351], ["La", 0.9758, 0.6155, 0.286], ["O", 0.4946, 0.454, 0.8492], ["O", 0.2572, 0.835, 0.907], ["O", 0.3472, 0.2843, 0.9587], ["La", 0.7951, 0.4267, 0.9578], ["O", 0.1055, 0.274, 0.4499], ["O", 0.2346, 0.2542, 0.1941], ["O", 0.394, 0.4744, 0.5648], ["O", 0.5245, 0.7619, 0.4114], ["O", 0.7464, 0.1457, 0.6447], ["Ga", 0.2666, 0.5315, 0.2188], ["Ga", 0.1393, 0.1446, 0.1304], ["Ga", 0.9334, 0.7623, 0.7193], ["La", 0.6508, 0.8895, 0.2996], ["O", 0.8511, 0.78, 0.854], ["O", 0.7659, 0.2881, 0.1479], ["O", 0.9046, 0.6262, 0.084], ["O", 0.3019, 0.7217, 0.5232], ["O", 0.6815, 0.6143, 0.9763], ["O", 0.3595, 0.0386, 0.0748], ["Ga", 0.9607, 0.3557, 0.446], ["Ga", 0.2427, 0.2838, 0.3557], ["O", 0.9229, 0.3557, 0.6108], ["O", 0.2753, 0.4459, 0.348], ["Ga", 0.3788, 0.0414, 0.4175], ["La", 0.9319, 0.9593, 0.1851], ["Ga", 0.4462, 0.4377, 0.4172], ["La", 0.5373, 0.6716, 0.8094], ["O", 0.0534, 0.7027, 0.4694], ["La", 0.738, 0.4819, 0.5873], ["O", 0.9735, 0.4047, 0.2806], ["O", 0.219, 0.2584, 0.7476]]}, "run_times": ["r²SCAN and HSE06 on the channel in our DFT code, 2 runs (3 to 12 atoms): 22 to 28 s each on 16 vCPUs (AMD EPYC, Intel Xeon).", "melt, quench and vibrations of the glass with PET-MAD, 6 runs (110 atoms): 2,266 to 2,457 s each on 4 vCPUs (AMD EPYC).", "r²SCAN relaxation of the glass in our DFT code, 6 runs (110 atoms): 172 to 294 s each on 16 vCPUs (AMD EPYC, Intel Xeon).", "levels of the glass in our DFT code, once with HSE06 and twice with dielectric-dependent PBE0, 6 runs (110 atoms): 344 to 837 s each on 16 vCPUs (AMD EPYC, Intel Xeon).", "melt and quench of the film with PET-MAD, 16 runs (137 atoms): 1,818 to 2,913 s each on 4 vCPUs (AMD EPYC).", "relaxation of the sheet on the film with PET-MAD and D3, 16 runs (173 atoms): 175 to 677 s each on 4 vCPUs (AMD EPYC, Intel Xeon).", "r²SCAN+rVV10 relaxation of the stack in our DFT code, 16 runs (173 atoms): 71 to 348 s each on 16 vCPUs (AMD EPYC, Intel Xeon)."]}